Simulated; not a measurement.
{"formula": "KIn2I3", "space_group": "I4/mmm", "property": "relaxed structure and formation energy", "method": {"name": "r²SCAN+rVV10", "program": "our DFT code"}, "notes": ["A learned potential took the relaxation's first steps, and DFT finished it. No distortion of lower symmetry was looked for, except any that an order of spins or orbitals brings, so the crystal may be unstable against one.", "The values with spin–orbit coupling rest on a further run, with no atom moved. All the others leave it out. In our tests on six compounds, our DFT code and VASP differed by 0.01 eV per atom on average in the coupling's effect on the formation energy.", "The hull is built from a list of measured and predicted phases of these elements, in the same method. Most of those were relaxed by a learned potential and then loosely by DFT, which in a few left the potential's cell as it was.", "A label such as I1 counts that element's sites, in the structure's order.", "The formation energy is relative to bcc K, fcc In and solid I₂.", "Our list of phases has no other structure of this formula, so none was compared.", "The gap of a halide in r²SCAN+rVV10 is typically 25 to 35% too narrow, by our tests."], "values": {"formation_energy_eV_per_atom": -0.868, "energy_above_hull_meV_per_atom": 44, "cohesive_energy_eV_per_atom": 2.63, "band_gap_eV": 1.74, "gap_is_direct": false, "least_direct_gap_eV": 1.76, "density_g_per_cm3": 4.33, "volume_Å3_per_atom": 41.55, "magnetic_order": "none", "formation_energy_with_spin_orbit_eV_per_atom": -0.852, "band_gap_with_spin_orbit_eV": 1.68, "least_direct_gap_with_spin_orbit_eV": 1.71, "dimensions_of_bonding": 3, "is_polar": false, "nearest_neighbours_Å": {"In–I": 3.46, "K–I": 3.46}, "neighbours": {"K": "6 I (4 at 3.46 and 2 at 3.48 Å) [KI₆ octahedron]", "In": "6 I (4 at 3.46 and 2 at 3.47 Å) [InI₆ octahedron]", "I1": "4 K at 3.46 Å and 2 In at 3.47 Å", "I2": "5 In (4 at 3.46 and 1 at 3.47 Å) and 1 K at 3.48 Å"}, "lowest_mixture_of_other_formulas": [{"formula": "InI", "space_group": "Cmcm", "share_of_atoms": 0.667, "formation_energy_eV_per_atom": -0.522, "structure_is_from": "the Materials Project"}, {"formula": "KI", "space_group": "Fm-3m", "share_of_atoms": 0.333, "formation_energy_eV_per_atom": -1.693, "structure_is_from": "the Materials Project"}], "energy_above_that_mixture_meV_per_atom": 44}, "structure": {"cell": {"a": 4.893, "c": 20.828}, "sites": [["K", "2a", 0, 0, 0], ["In", "4e", 0, 0, 0.3335], ["I", "2b", 0, 0, 0.5], ["I", "4e", 0, 0, 0.167]], "relaxed_in": "r²SCAN+rVV10", "before_relaxation": {"source": "a calculated one from the Alexandria database", "space_group": "I4/mmm", "cell": {"a": 4.988, "c": 21.237}, "sites": [["K", "2a", 0, 0, 0], ["In", "4e", 0, 0, 0.3338], ["I", "2b", 0, 0, 0.5], ["I", "4e", 0, 0, 0.1676]]}}, "notes_on_the_results": {"notes": ["Through its 6 I, In shares edges with 8 In, and corners with 5 In (In–I–In 180°). That count leaves out K.", "The relaxed crystal is itself among the listed phases, one from Alexandria.", "No moments survive from a start with parallel spins.", "The band gap is indirect, from a point near k = (0.53, 0, 0.03) to the zone-boundary point k = (0.5, 0, 0.5). At their nearest, the two edges' k-points lie 0.15 Å⁻¹ apart. The least direct gap lies at the zone-boundary point k = (0.5, 0, 0.5). Here k is in the reciprocal axes of the conventional cell."], "on_the_method": {"known_error": "On compounds with a large volume per atom in our tests, it missed measured formation enthalpies by 0.06 eV per atom and volumes by 1.7% on average. Its competing phases and elements may have used any of our builds. Put on one zero, their energies agreed within 0.13 meV per atom in nine of ten, but about one magnetic run in fifty ended in another state."}}, "run_times": {"relaxation_and_ground_state": ["The learned potential PET-MAD, first guess at the structure, which DFT may not use (6 atoms): 18 s on 4 vCPUs (AMD EPYC).", "Our DFT code, r²SCAN+rVV10 single point, 2 runs (6 atoms): 3 s (25 k-points) and 13 s (75 k-points, spin-polarised) on 4 vCPUs.", "Our DFT code, r²SCAN+rVV10 relaxation (6 atoms, 75 k-points, 6 steps): 15 s on 4 vCPUs (AMD EPYC).", "Our DFT code, r²SCAN+rVV10 relaxation (6 atoms, 243 k-points, 4 steps): 5 s on 16 vCPUs (AMD EPYC).", "Our DFT code, r²SCAN+rVV10 single point with band energies, 3 runs (6 atoms, 75 k-points): from 5 s (bands at 28 k-points) to 17 s (bands at 50 k-points) on 4 vCPUs, summing to 34 s.", "Our DFT code, r²SCAN+rVV10+SOC single point with band energies (6 atoms, 25 k-points, bands at 9 k-points): 17 s on 4 vCPUs (Intel Xeon).", "Together these used 8.0 vCPU-minutes."]}}